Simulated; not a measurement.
{"formula": "MgPdPt2O6", "space_group": "Cmmm", "property": "point defect", "of": {"defect": "interstitial Pt"}, "method": {"name": "r²SCAN supercell at one k-point, searched from several starting structures in PBEsol, relaxed in VASP, given its energies by single points in our DFT code, corrected for its size, and set against HSE06's band edges", "program": "VASP 6.6.1 for the supercells' structures, with our DFT code for their energies, our DFT code for the band edges and the permittivity, and pydefect 0.10.1 for the correction", "known_error": "This sort of defect wasn't checked systematically, but donors' levels deeper than 0.1 eV were 0.4 eV from measured ones on average, and anion vacancies' 0.6 eV; formation energies were 0.5 eV off for Schottky and Frenkel pairs, nearly all in halides, and a like calculation of neutral oxygen vacancies was 0.8 eV off. All those tests but the oxygen vacancies' had VASP's energies for the supercells, and not our DFT code's. The cells weren't relaxed again in our DFT code, which would usually change the energies only slightly."}, "notes": ["Charges from +4 to 0 were calculated, in a supercell of 80 atoms whose images lie 9.5 Å apart. There, at one mean-value k-point, away from Γ, VASP relaxed 18 defect structures with PBEsol, and then, with r²SCAN, the best at each charge that the defect held. A relaxation stops, often at its first step in the second functional, once it is predicted to gain under 4 meV more in the first or 8 meV in the second, and that gain is counted. One that runs out of steps may have up to 50 meV left. The size correction (after Kumagai and Oba) uses a static permittivity of 11.5 to 13.6 by axis.", "Where Pt has a partly filled d or f shell, its levels are less sure, since r²SCAN misplaces such a shell.", "Each charge's spin was chosen at a k-point that splits degenerate levels, and in PBEsol unless another came close there, so a higher one may be the true one. Only its likeliest places were calculated, so a lower one may have been missed. Only the nearest neighbours are listed, so longer bonds may be left out."], "caution": "Some of these results are doubtful; see the notes after them.", "structure": {"cell": {"a": 7.079, "b": 9.92, "c": 3.17}, "sites": [["Mg", "2a", 0, 0, 0], ["Pd", "2b", 0.5, 0, 0], ["Pt", "4f", 0.25, 0.25, 0.5], ["O", "4j", 0, 0.1482, 0.5], ["O", "8p", 0.2125, 0.3723, 0]], "relaxed_in": "r²SCAN", "starting_structure": "a calculated one from the Open Quantum Materials Database"}, "values": {"host_band_gap_eV": 2.17, "stable_charges": [2, 1], "further_charges_may_be_stable": true, "transition_levels": [{"charges": "+2/+1", "above_valence_band_eV": null, "below_conduction_band_eV": null}], "formation_energy_with_fermi_level_at_valence_band_top_eV": {"+2": 2.62, "+1": null}, "formation_energy_with_fermi_level_in_mid_gap_eV": 4.79, "growth_for_these_energies": {"chemical_potentials_from_elements_at_0_K_eV": {"Pt": -0.01}, "in_equilibrium_with": ["solid PdO from the Materials Project", "solid PdPt₃ from Alexandria", "solid Mg₆PtO₈ from our own calculations"]}, "unpaired_electrons": {"+2": 0, "+1": 1}}, "ground_state": {"method": "r²SCAN", "program": "our DFT code", "energy_above_hull_meV_per_atom": 0, "magnetic_order": "none"}, "notes_on_the_results": {"notes": ["Aligned by the mean electrostatic potential, HSE06's valence-band top lies 0.78 eV below r²SCAN's, and its conduction-band bottom 0.45 eV above r²SCAN's, whose gap is 0.94 eV with the supercell's settings. These values leave out spin–orbit coupling, which hardly changes the ground state's gap. Unless it is said below, a deep level stays put while those edges move, so its depth changes by that edge's shift.", "The formation energies and levels are from single points in our DFT code with r²SCAN, at the same k-point, on the structures that VASP relaxed: the perfect cell's and the defect's at charges of +4, +3, +2, +1 and 0, and also as the trapped electron distorts it. The elements' energies are our DFT code's too, as the chemical potentials are. The structures, the spins, the orbitals that decide which states count, the band masses and the relaxation that follows a capture are VASP's. So are r²SCAN's own gap and band edges above.", "It isn't known whether the defect can turn negative.", "At a charge of +2, it has 4 O at 2.01 Å and 1 Mg at 2.39 Å, and one Mg atom has moved 1.2 Å away from it. At a charge of +1 the defect has the localised electron. 38% of its orbital is on one Pt, with 16% in all on two O and 7% on another Pt nearby. The first Pt's 6 bonds to O, of 1.97 to 2.07 Å, change by between −0.03 and +0.15 Å.", "At a charge of 0 it or the atoms near it can rearrange, but the best such structure that was found misses being stable by 0.35 eV where it comes nearest: it has 2 O at 1.95 Å and 2 Mg at 2.33 Å, and 2 Mg atoms have moved 0.8 to 0.9 Å away from it.", "By these energies the crystal can't form from O₂ at 1000 K and 1 bar (−1.10 eV for O), so the growth that needs the least of that gas is taken, whether or not it is the best. From its element at 0 K, whatever else that would form, it costs 0.01 eV less.", "The following capture's numbers are only for information, and aren't settled, since the energy of one of its two charges isn't. At a charge of +1 the defect can capture a hole from the valence-band top, which frees 1.60 eV. The atoms then move, by 2.2 amu^½ Å in mass-weighted distance, and give 0.45 eV to phonons, so the emission peaks at 1.15 eV. Of that relaxation, 0.04 eV is the correction for the cell's size, mostly for the ions' polarisation beyond it. The motion and its forces are only those within the cell. By the forces that set off that motion, the phonons' mean energy is 51 meV, and so the Huang–Rhys factor is 8.9. That makes the band 0.36 eV wide at half its height in the cold, and 0.41 eV at 300 K. The two states' parabolas cross 0.73 eV up, which is the classical barrier to capture without light. Any error in HSE06's gap passes into these energies.", "These further numbers aren't settled. By r²SCAN's own states, at +4, +3, +2, +1 and 0, without the trapped one, (+1/0) lies 0.02 eV below the conduction-band bottom. A carrier in a wide orbital is counted from its band edge there, and moves with it from r²SCAN to HSE06. The energy of so spread an electron depends on the cell. At its one k-point, the perfect crystal's lowest empty level lies 0.13 eV above the conduction-band bottom.", "At a charge of +1 the electron is loosely trapped. In our tests such ones came out up to 1.1 eV deeper than in HSE06, so that charge's energy and levels aren't settled. Whether a charge more negative than +1 is stable isn't known, since that turns on an energy that this method can't give.", "These numbers aren't settled, and are only for information. With the Fermi level at the valence-band top, the formation energy came out at 4.22 eV at a charge of +1 and 6.19 eV or less at 0. A bound isn't a run's energy, but that of the next charge with a weakly bound carrier added. A localised carrier's energy is from an orbital of the distorted cell without it, and moves with its band edge from r²SCAN to HSE06. Counted from the valence-band top, the runs put the level (+2/+1) at 1.60 eV.", "With the Fermi level at the valence-band top, the formation energy is 7.53 eV at a charge of +4 and 6.37 eV at +3. By these runs those charges are never stable, and in a larger cell the defect may not keep them.", "The remaining notes are on the crystal's structure and ground state.", "In our tests on compounds of Rh, Ir, Pd, Pt or Au with oxygen or a halogen, so narrow a gap in r²SCAN was typically 45 to 65% narrower than HSE06's, which may itself be too wide."]}, "run_times": {"this_property": ["Our DFT code, r²SCAN single point (10 atoms, 105 k-points): 7 s on 4 vCPUs (AMD EPYC).", "Our DFT code, HSE06 single point with band energies (10 atoms, 150 k-points, bands at 5 k-points): 94 s on 16 vCPUs (AMD EPYC).", "Our DFT code, r²SCAN single point with band energies (10 atoms, 150 k-points, bands at 4 k-points): 8 s on 4 vCPUs (AMD EPYC).", "Our DFT code, r²SCAN DFPT Γ-point phonons, permittivity and Born charges with their ground state (10 atoms, 240 k-points, further k-points of its own for the field's response): 43 s on 16 vCPUs (AMD EPYC).", "pydefect, finite-size charge corrections, 24 runs: 2 to 5 s each on 4 vCPUs, summing to 58 s.", "Our DFT code, r²SCAN single point, 7 runs (1 k-point): from 36 s (80 atoms) to 1.8 min (81 atoms, spin-polarised, charged cell) on 4 vCPUs (Intel Xeon), summing to 7.3 min.", "Our DFT code, r²SCAN single point with band energies (10 atoms, 150 k-points, bands at 18 k-points): 16 s on 4 vCPUs (Intel Xeon).", "Its runs, timed or not, include those on the perfect crystal, and any on an element, but not those behind its hull of competing phases."]}}